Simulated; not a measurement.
{"formula": "ZrSiO4", "space_group": "I4_1/amd", "property": "a dopant's or impurity's charge states, levels and formation energy", "of": {"defect": "As on Zr's site"}, "series": ["Guests on Zr's site in ZrSiO4 (I4_1/amd)", "As on Zr's site in different crystals"], "results": {"r²SCAN": {"method": {"name": "r²SCAN supercell at one k-point, searched from several starting structures in PBEsol, corrected for its size, and set against HSE06's band edges, with the energies of the states that are stable or nearly so from a larger supercell of 252 atoms", "program": "VASP 6.6.1 for the supercells and the alignment of the band edges, and our DFT code for the host's permittivities, gap in HSE06 and competing phases, with our own scripts for the search, the relaxations and the size correction", "known_error": "As it's run here, 16 levels of single donors were 0.12 eV from measured ones on average, or 39% of their mean depth. It gave no value for 4 more, which may be the harder ones. The tests of the method as it's run here weren't blind: the calculation, and our rules for which values count, were refined after results on those cases had been seen, though nothing was fitted to them. With earlier builds and no larger supercell, a blind test missed our pass mark on 20 donors, whose depths were 0.15 eV from measured ones on average (75% of the mean depth). Localised holes have come out as much as 0.8 eV too deep, which for Zn in Ga₂O₃ was 108% of the measured depth. Formation energies were checked only for 8 interstitial 3d metals in Si, and were 0.43 eV (16%) from measured ones on average, and mostly too low.", "formation_energies": "They are VASP's, all raised by 0.03 eV, which is our DFT code's difference from it on single points at a charge of −1, each with its own elements. That is because VASP's PAW files here are lighter."}, "values": {"host_band_gap_in_HSE06_eV": 6.45, "stable_charges": [1, 0, -1], "transition_levels": [{"charges": "+1/0", "above_valence_band_eV": null, "below_conduction_band_eV": null}, {"charges": "0/-1", "rests_on": "the carrier's orbital in the distorted cell without it, which avoids self-interaction", "above_valence_band_eV": 2.02, "below_conduction_band_eV": 4.43, "kind": "hole localised at the defect"}], "formation_energy_with_fermi_level_at_valence_band_top_eV": {"+1": 1.66, "0": 3.44, "-1": 5.46}, "formation_energy_with_fermi_level_in_mid_gap_eV": 2.23, "growth_for_these_energies": {"favours_the_defect": "most", "chemical_potentials_from_elements_at_0_K_eV": {"As": -1.15, "Zr": -8.81}, "in_equilibrium_with": ["solid As₂O₃ from the Materials Project", "solid ZrAs₂O₇ (structure by analogy)", "solid SiO₂ from the Materials Project"]}, "unpaired_electrons": {"+1": 0, "0": 1, "-1": 0}}, "bader_charges": {"method": "Bader's partition of r²SCAN's density in our DFT code, on VASP's structures and spins, in units of e. They are usually much smaller than formal charges.", "by_the_cell's_charge": {"+1": {"guest": 2.76, "atom_that_it_replaces": 2.77, "nearest_neighbours": [{"element": "O", "count": 6, "mean_charge": -1.41, "in_the_perfect_crystal": -1.52}]}, "−1": {"guest": 1.89, "atom_that_it_replaces": 2.77, "nearest_neighbours": [{"element": "O", "count": 8, "mean_charge": -1.49, "in_the_perfect_crystal": -1.52}]}}}, "second_code": {"method": "Our DFT code repeated the stable states in r²SCAN as single points on VASP's structures and spins, with its own PAW files and its own energies of the elements. It then searched each for a lower electronic state, with the spin free and the atoms held. The structures, the band edges, any change in a larger supercell and any hydrogen-like estimate are taken from the first calculation, so those aren't checked. For a localised carrier only the closed shell at its structure was repeated, since its energy is taken from that.", "levels_above_valence_band": {"(0/−1)": {"VASP_eV": 2.02, "dft_eV": 2.04, "difference_as_percent_of_the_gap": 0.2}}, "formation_energy_from_the_elements_in_mid_gap": {"VASP_eV": 9.87, "dft_eV": 9.89, "difference_as_percent": 0.3}, "search_by_charge": {"+1": "It found no state more than 0.05 eV lower.", "−1": "It found no state more than 0.05 eV lower."}}}, "HSE06": {"method": {"name": "HSE06 supercell at one k-point, with the atoms relaxed from where r²SCAN left them after a search in PBEsol, and also from where the other hybrid did, and corrected for its size, with r²SCAN's changes of energy in a larger supercell of 252 atoms", "program": "Our DFT code, after the semilocal runs in VASP 6.6.1, with our own scripts for the search, the relaxations and the size correction", "known_error": "As it's run here, 19 levels of single donors were 0.10 eV from measured ones on average, or 32% of their mean depth. It gave no value for 1 more, which may be the harder ones. The tests of the method as it's run here weren't blind: the calculation, and our rules for which values count, were refined after results on those cases had been seen, though nothing was fitted to them. With an earlier build of VASP, no larger supercell and the atoms held, a blind test missed our pass mark on 20 donors, whose depths were 0.13 eV from measured ones on average (59% of the mean depth). It usually binds a localised hole less deeply than the study in r²SCAN does."}, "values": {"host_band_gap_eV": 6.46, "stable_charges": [1, -1], "further_charges_may_be_stable": true, "transition_levels": [{"charges": "+1/-1", "above_valence_band_eV": 1.85, "below_conduction_band_eV": 4.61}]}}, "DD-RSH-CAM": {"method": {"name": "DD-RSH-CAM supercell at one k-point, with the atoms relaxed from where r²SCAN left them after a search in PBEsol, and also from where the other hybrid did, and corrected for its size, with r²SCAN's changes of energy in a larger supercell of 252 atoms", "program": "Our DFT code, after the semilocal runs in VASP 6.6.1, with our own scripts for the search, the relaxations and the size correction", "known_error": "As it's run here, 20 levels of single donors were 0.15 eV from measured ones on average, or 50% of their mean depth, and mostly too deep. The tests of the method as it's run here weren't blind: the calculation, and our rules for which values count, were refined after results on those cases had been seen, though nothing was fitted to them. With an earlier build of VASP, no larger supercell and the atoms held, a blind test missed our pass mark on 17 donors, whose depths were 0.19 eV from measured ones on average (79% of the mean depth). Localised holes have come out over 1 eV too deep, which for Li in MgO is over 150% of the measured depth."}, "values": {"host_band_gap_eV": 8.0, "stable_charges": [1, -1], "further_charges_may_be_stable": true, "transition_levels": [{"charges": "+1/-1", "above_valence_band_eV": 2.81, "below_conduction_band_eV": 5.18}]}}}, "agreement": "The functionals r²SCAN, HSE06 and DD-RSH-CAM agree that this defect can turn positive (a donor level) or negative (an acceptor level), but not on its charges: in r²SCAN it is stable at a charge of +1, 0 and −1; in HSE06 and DD-RSH-CAM at +1 and −1. A level counts here however deep it is, and needn't dope the crystal. Further charges may be stable in HSE06 and DD-RSH-CAM. The one level that can be compared is (+1/−1): HSE06 and DD-RSH-CAM put it 29% and 35% of the way up their gaps, and differ by 6% of the gap. Levels that aren't settled in r²SCAN are left out of this comparison, and may differ more. These results aren't independent: the hybrids start from r²SCAN's structures and spins, or from each other's, and try no other charge, and r²SCAN takes HSE06's band edges.", "formation_energy_from_the_elements_in_mid_gap": {"about": "The guest comes from its element at 0 K, and any atom that it replaces returns to its own, so no compound limits their chemical potentials. The Fermi level is in the middle of HSE06's gap, and each method has its own lowest charge there. The elements have r²SCAN's structures and magnetic orders in each method, but for weak moments and moves worth under 0.05 eV, and any change that r²SCAN found in a larger supercell is added in each. Unless it's noted otherwise, the r²SCAN and rev-vdW-DF2 values are VASP's, shifted by our DFT code's difference from it on single points in r²SCAN. The HSE06 value comes from the same code and supercells as its levels, with no dispersion forces. The rev-vdW-DF2 value comes from single points in VASP on r²SCAN's structures and spins, at each charge within 0.5 eV of the lowest in r²SCAN. HSE06's and rev-vdW-DF2's formation energies haven't been checked against measurements. HSE06's value rests on elemental Zr, and a hybrid is poorly suited to a metal with partly filled d bands.", "r²SCAN": {"program": "VASP, shifted towards our DFT code", "charge": -1, "energy_eV": 9.89}, "HSE06": {"program": "our DFT code", "charge": -1, "energy_eV": 9.67, "by_charge_with_fermi_level_at_valence_band_top_eV": {"+1": 9.2, "−1": 12.89}}, "rev-vdW-DF2": {"program": "VASP, shifted towards our DFT code", "charge": -1, "energy_eV": 8.75}, "agreement": {"on_the_sign": "they agree", "spread_eV": 1.14, "spread_as_percent_of_the_mean_size": 12}}, "explaining_quantities": {"about": "These are for the first supercell, and the charges that came out stable, except those whose energy is only an estimate. Each functional relaxes from the last one's structure, and stops once it's predicted to gain under 8 meV more (16 in r²SCAN, after its first step), so distances may be a few hundredths of an Å off its own minimum, or still the last one's. One k-point can split bonds that should be equal, by as much as 6% for a soft centre in a narrow gap, and so a splitting of that size doesn't show a real distortion. A guest's move off its site may be false too. Orbitals are Kohn–Sham ones at the supercell's one k-point, which misses the band edges, and count from that functional's own valence-band top with no correction for the cell's charge, so they aren't transition levels. The nearest atoms needn't all be bonded.", "host_band_edges_on_r²SCAN's_structure_with_the_mean_potentials_aligned": {"r²SCAN": {"valence_band_top_eV": 0.0, "conduction_band_bottom_eV": 5.23}, "HSE06": {"valence_band_top_eV": -0.82, "conduction_band_bottom_eV": 5.63}}, "host_static_permittivity_in_r²SCAN_principal_values": [11.9, 12.6, 12.6], "r²SCAN": {"moments_and_shares": "within VASP's atomic spheres", "nearest_atoms_of_the_replaced_atom_Å": {"O": [2.13, 2.13, 2.13, 2.13, 2.28, 2.28, 2.28, 2.28]}, "by_charge": {"+1": {"nearest_atoms_Å": {"O": [1.86, 1.87, 1.92, 1.92, 1.99, 1.99, 2.72], "Si": [2.69]}, "guest_off_its_site_Å": 0.41, "largest_move_of_a_host_atom_Å": 0.26, "the_cell's_moment_μB": 0, "highest_filled_orbital": {"eV": 0.07, "percent_on_the_guest": 0}, "lowest_empty_orbital": {"eV": 1.82, "percent_on_the_guest": 35}}, "0": {"nearest_atoms_Å": {"O": [1.95, 1.95, 1.98, 2.01, 2.18, 2.19, 2.72], "Si": [2.71]}, "guest_off_its_site_Å": 0.36, "largest_move_of_a_host_atom_Å": 0.16, "percent_of_the_trapped_carrier_on_the_guest": 35}, "-1": {"no_atom_moved_in_this_functional": true, "nearest_atoms_Å": {"O": [2.12, 2.15, 2.15, 2.21, 2.29, 2.37, 2.4, 2.4]}, "guest_off_its_site_Å": 0.04, "largest_move_of_a_host_atom_Å": 0.1, "the_cell's_moment_μB": 0, "highest_filled_orbital": {"eV": 0.67, "percent_on_the_guest": 25}, "lowest_empty_orbital": {"eV": 5.18, "percent_on_the_guest": 9}}}}, "HSE06": {"moments_and_shares": "Hirshfeld's and Voronoi's, in our DFT code", "nearest_atoms_of_the_replaced_atom_Å": {"O": [2.14, 2.14, 2.14, 2.14, 2.27, 2.27, 2.27, 2.27]}, "by_charge": {"+1": {"nearest_atoms_Å": {"O": [1.85, 1.86, 1.9, 1.9, 1.98, 1.98, 2.76], "Si": [2.68]}, "guest_off_its_site_Å": 0.41, "largest_move_of_a_host_atom_Å": 0.27, "the_cell's_moment_μB": 0, "highest_filled_orbital": {"eV": 0.12, "percent_on_the_guest": 0}, "lowest_empty_orbital": {"eV": 3.25, "percent_on_the_guest": 33}}, "-1": {"nearest_atoms_Å": {"O": [1.96, 2.02, 2.12, 2.14, 2.3, 2.46, 2.62, 2.63]}, "guest_off_its_site_Å": 0.28, "largest_move_of_a_host_atom_Å": 0.17, "the_cell's_moment_μB": 0, "highest_filled_orbital": {"eV": 0.99, "percent_on_the_guest": 25}, "lowest_empty_orbital": {"eV": 6.44, "percent_on_the_guest": 2}}}}, "DD-RSH-CAM": {"moments_and_shares": "Hirshfeld's and Voronoi's, in our DFT code", "nearest_atoms_of_the_replaced_atom_Å": {"O": [2.14, 2.14, 2.14, 2.14, 2.27, 2.27, 2.27, 2.27]}, "by_charge": {"+1": {"nearest_atoms_Å": {"O": [1.83, 1.83, 1.87, 1.87, 1.97, 1.97, 2.87], "Si": [2.65]}, "guest_off_its_site_Å": 0.46, "largest_move_of_a_host_atom_Å": 0.32, "the_cell's_moment_μB": 0, "highest_filled_orbital": {"eV": 0.18, "percent_on_the_guest": 0}, "lowest_empty_orbital": {"eV": 5.2, "percent_on_the_guest": 34}}, "-1": {"nearest_atoms_Å": {"O": [1.91, 2.01, 2.13, 2.15, 2.29, 2.55, 2.69, 2.69]}, "guest_off_its_site_Å": 0.34, "largest_move_of_a_host_atom_Å": 0.19, "the_cell's_moment_μB": 0, "highest_filled_orbital": {"eV": 1.21, "percent_on_the_guest": 29}, "lowest_empty_orbital": {"eV": 7.96, "percent_on_the_guest": 1}}}}}, "structure": {"host": {"relaxed_in": "r²SCAN", "relaxed_by": "our DFT code", "origin_choice": 2, "cell": {"a": 6.623, "c": 5.988}, "sites": [["Zr", "4a", 0, 0.75, 0.125], ["Si", "4b", 0, 0.25, 0.375], ["O", "16h", 0, 0.066, 0.1958]], "starting_structure": "a measured one from the Crystallography Open Database"}, "defect_in_r²SCAN": {"supercell_vectors_Å": [[6.623, -6.623, 5.988], [6.623, 6.623, 5.988], [-6.623, -6.623, 5.988]], "the_16_nearest_atoms_from_the_guest_by_charge_Å": {"+1": [["O", 0.0, -1.86, 0.04], ["O", 0.0, 1.87, 0.03], ["O", -1.17, 0.01, 1.52], ["O", 1.17, 0.01, 1.52], ["O", -1.84, 0.02, -0.76], ["O", 1.84, 0.02, -0.76], ["Si", 0.0, 0.01, 2.69], ["O", 0.0, -1.25, -2.42], ["O", 0.0, 1.36, -2.53], ["Si", 0.0, -3.19, 1.1], ["Si", 0.0, 3.2, 1.09], ["Si", 0.0, 0.02, -3.4], ["Zr", -3.34, 0.01, 1.12], ["Zr", 3.34, 0.02, 1.12], ["Si", -3.11, 0.02, -1.88], ["Si", 3.11, 0.02, -1.88]], "0": [["O", 1.17, 0.01, 1.55], ["O", -1.18, 0.01, 1.55], ["O", 0.0, -1.98, 0.09], ["O", 0.0, 2.01, 0.09], ["O", 2.07, 0.01, -0.7], ["O", -2.07, 0.01, -0.7], ["Si", 0.0, 0.01, 2.71], ["O", 0.0, -1.29, -2.4], ["O", 0.0, 1.32, -2.41], ["Si", 0.0, 0.01, -3.33], ["Si", 0.0, -3.25, 1.15], ["Si", 0.0, 3.27, 1.15], ["Zr", 3.34, 0.01, 1.13], ["Zr", -3.34, 0.01, 1.13], ["Si", 3.25, 0.01, -1.84], ["Si", -3.25, 0.01, -1.84]], "-1": [["O", 0.0, 2.08, 0.42], ["O", -2.12, -0.02, -0.37], ["O", 2.12, -0.02, -0.37], ["O", 0.0, -2.17, 0.41], ["O", 0.0, 1.21, -1.95], ["O", 0.0, -1.3, -1.98], ["O", -1.27, -0.03, 2.03], ["O", 1.27, -0.03, 2.03], ["Si", 0.0, -0.04, -2.98], ["Si", 0.0, -0.03, 3.02], ["Zr", 0.0, 3.26, -1.46], ["Si", 0.0, 3.27, 1.52], ["Si", -3.31, -0.03, -1.47], ["Zr", -3.29, -0.03, 1.52], ["Si", 3.31, -0.03, -1.47], ["Zr", 3.29, -0.03, 1.52]]}}}, "notes": {"on all the methods": ["Charges from +1 to −1 were calculated, in a supercell of 96 atoms whose images lie 11.1 Å apart. There, at one mean-value k-point, away from Γ, VASP relaxed 26 defect structures with PBEsol, and then, with r²SCAN, the best at each charge that the defect held. A relaxation stops, often at its first step in the second functional, once it is predicted to gain under 4 meV more in the first or 8 meV in the second (16 after its first step), and that gain is counted. One that runs out of steps may have up to 50 meV left. The size correction (after Kumagai and Oba) uses a static permittivity of 11.9 to 12.6 by axis. Of the structures in PBEsol, 12 began from random distortions, at charges of +1, 0 and −1. Where PBEsol left other forms near the best there, the lowest few were relaxed in r²SCAN too. Last, two in PBEsol began from the best structure of a nearby charge. That stage found no clearly lower state that is counted. Since the first supercell's size can decide between close structures, one more of them, at a charge of −1, was relaxed in r²SCAN in a larger one too. No clearly lower state came of that.", "Only the nearest neighbours are listed, so longer bonds may be left out.", "Every value leaves out spin–orbit coupling, which in r²SCAN hardly changes the host's gap.", "The host was relaxed with its symmetry kept. On a coarser k-mesh that both codes took, VASP's gap with the supercell's PAW files differs from our DFT code's in HSE06 by +0.007 eV (+0.1%), and in DD-RSH-CAM by +0.024 eV (+0.3%).", "DD-RSH-CAM's share of exact exchange comes from the electronic permittivity in r²SCAN, and wasn't made self-consistent. Fitted to the screening in the random-phase approximation on r²SCAN's bands, its inverse range is 1.47 Å⁻¹.", "The search can still miss a lower structure. In 91 settled defects of a random sample, twelve further random starting structures at each charge that they held lowered the least energy at some Fermi level by over 0.1 eV in 11, in r²SCAN's first supercell. The median of those falls was 0.4 eV (17% of the gap), and the largest 1.9 eV. Counting unstable charges too, 27 of 424 states fell by over 0.1 eV. This record's values include no such further random structures.", "To scale any error here, 0.1 eV is 1.6% of this crystal's gap in HSE06. The tests and other runs of ours that the methods' notes cite mostly used earlier builds of the programs."], "on r²SCAN": ["Aligned by the mean electrostatic potential, HSE06's valence-band top lies 0.82 eV below r²SCAN's, and its conduction-band bottom 0.40 eV above r²SCAN's, whose gap is 5.23 eV with the supercell's settings. Unless it is said below, a deep level stays put while those edges move, so its depth changes by that edge's shift.", "With r²SCAN, VASP also relaxed the states that are stable or nearly so in a larger supercell, of 252 atoms whose images lie 14.5 Å apart, and corrected them likewise. That changed their energies by −0.13 eV at +1, −0.02 eV at 0, −0.02 eV at 0 with the hole trapped and +0.04 eV at −1. The results include those changes, while the structures and the relaxation that follows a capture are the first cell's. Any other charge takes the change of the nearest one that was repeated without a trapped carrier. Counting from the valence-band top, the first cell alone gave (+1/0) unsettled at 1.67 eV; (0/−1) at 1.96 eV.", "The level (+1/0) isn't settled, since if the localised hole comes out too deep, it comes out too near the valence band. The crossing (+1/−1) doesn't depend on that, and lies 1.90 eV above the valence-band top. At the level (0/−1) the hole is localised on a single As (one with 5 O neighbours). Its energy is taken from the orbital that it empties, in the distorted cell with that orbital filled, since r²SCAN would spread it out, and moves with the valence-band top from r²SCAN to HSE06.", "At a charge of +1, it has 6 O at 1.86 to 1.99 Å, where Zr had 8 O at 2.14 to 2.27 Å (of which 2 O are now 2.72 to 2.87 Å away), and lies 0.4 Å off the site. At a charge of −1, it has 8 O at 2.12 to 2.40 Å, where Zr had 8 O at 2.14 to 2.27 Å. At a charge of 0 the defect has the localised hole. 35% of its orbital is on one As, with 40% in all on four O nearby. The As's 5 bonds to O, of 2.12 to 2.29 Å, change by between −0.22 and +0.46 Å. The As moves 0.36 Å relative to those neighbours. Two other bonds of 2.40 Å, each between one As and one O, shorten by 0.45 Å.", "The following capture's numbers are only for information, and aren't settled, since the carrier is loosely trapped, and in an earlier test in GaN such a one's emission came out 0.8 eV too low, or 23% of its gap. At a charge of 0 the defect can capture an electron from the conduction-band bottom, which frees 4.43 eV. The atoms then move, by 3.9 amu^½ Å in mass-weighted distance, and give 1.09 eV to phonons, so the emission peaks at 3.34 eV. Of that relaxation, 0.36 eV is the correction for the cell's size, mostly for the ions' polarisation beyond it. The motion and its forces are only those within the cell. By the forces that set off that motion, the phonons' mean energy is 87 meV, and so the Huang–Rhys factor is 13. That makes the band 0.72 eV wide at half its height in the cold, and 0.75 eV at 300 K. The two states' parabolas cross 2.6 eV up, which is the classical barrier to capture without light. Any error in HSE06's gap passes into these energies.", "By this method a hole also traps itself in the perfect crystal, by 0.32 eV, so no more than the rest of its depth binds it to the defect.", "These numbers aren't settled, and are only for information. Counted from the valence-band top, the runs put the level (+1/0) at 1.78 eV.", "O₂ is taken as no richer than at 1000 K and 1 bar, and all else is at 0 K. With the Fermi level less than 0.99 eV below the conduction-band bottom its energy is below zero, so it would form until it had pushed the Fermi level back.", "In GaN, two holes that spread as far over their neighbours as this one still came out about 0.2 eV too deep, or 6% of its gap, in the larger supercell. The charge 0 is stable by only 0.12 eV, which is within this method's error, so it may not be stable at all. HSE06 often makes so wide a gap too narrow, by a few tenths of an eV or, in the widest, by over 2 eV, so levels may lie further from one edge or both than is given, and one just inside the true gap may be missed. The edges' error also passes into the formation energies of charged states, and of those with a shallow or localised carrier.", "The chemical potentials rest on energies at 0 K in r²SCAN, by our DFT code, of the elements, the host and any competing phases, each relaxed within its symmetry and searched for lower magnetic states in small cells. Those phases were picked from lists of known and predicted crystals by earlier calculations and learned potentials' estimates, so one may have been missed. Unmeasured cells that seem to be only the host with a little of the guest weren't counted.", "The potentials depend on a compound of which our lists have no measured structure. If it isn't really so stable, the defect would usually cost less."], "on HSE06": ["Our DFT code then relaxed the perfect cell and five of the defect's structures in HSE06, on the same lattice. The perfect cell's atoms moved by up to 0.01 Å, which gained 0.01 eV, and the defect's structures were given the same moves beforehand. The valence-band top and the gap of 6.46 eV are HSE06's by our DFT code for the crystal's own cell, whose atoms were relaxed likewise, but on a k-mesh and with its symmetry kept. That widened the gap by 0.01 eV.", "At each structure's end our DFT code searched for a lower electronic state, with the net spin free. The atoms were held in that search, so it can miss a state that is lower only once they have moved. For the states that count it found none more than 0.03 eV lower.", "At a charge of −1 the defect was also relaxed from the structure and spin that it has in DD-RSH-CAM, which gave the state that counts, whose gain on relaxing is from there.", "With r²SCAN, VASP also relaxed the states that are stable or nearly so in a larger supercell, of 252 atoms whose images lie 14.5 Å apart, and corrected them likewise. That changed their energies by −0.13 eV at +1, −0.02 eV at 0 and +0.04 eV at −1. HSE06 wasn't run in that cell, and its energies at those charges are given the same changes. Any other charge takes the change of the nearest one that was repeated without a trapped carrier. Where its own hole is spread and not trapped, that state takes the change of the one without it.", "As the Fermi level rises through the gap, the defect's charge goes from +1 to −1. (+1/−1) lies 1.85 eV above the valence-band top and 4.61 eV below the conduction-band bottom. It takes more than one electron at once, but there the charge 0 lies 0.00 eV higher, so near that a negative U isn't shown.", "Counting from the valence-band top, the study from r²SCAN's energies, in HSE06's gap of 6.45 eV on r²SCAN's structure, has (+1/0) unsettled at 1.78 eV; (0/−1) at 2.02 eV. That study's energy at a charge of 0 isn't plain r²SCAN's, whose self-interaction tends to spread a carrier. The trapped hole's energy is taken from its orbital, as calculated in the same structure without that carrier.", "At a charge of +1, it has 6 O at 1.85 to 1.98 Å, where Zr had 8 O at 2.14 to 2.27 Å (of which 2 O are now 2.76 to 2.86 Å away), and lies 0.4 Å off the site. At a charge of −1, it has 5 O at 1.96 to 2.30 Å, where Zr had 8 O at 2.14 to 2.27 Å (of which 3 O are now 2.46 to 2.63 Å away), and lies 0.3 Å off the site.", "The defect's own relaxation in HSE06 gained 0.03 eV at +1, 0.04 eV at 0 and 0.03 eV at −1. With self-interaction taken out, the study in r²SCAN traps a hole 2.02 eV from the valence-band top, at a charge of 0. Methods can differ by half an eV or more on such a carrier, even on one structure.", "The following capture's numbers are only for information, and aren't settled, since one of its two states isn't counted as stable. At a charge of +1 the defect can capture an electron from the conduction-band bottom, which frees 4.61 eV. The atoms then move, by 2.6 amu^½ Å in mass-weighted distance, and give 1.70 eV to phonons, so the emission peaks at 2.91 eV. Of that relaxation, 0.34 eV is the correction for the cell's size, mostly for the ions' polarisation beyond it. The motion and its forces are only those within the cell. By the forces that set off that motion, the phonons' mean energy is 83 meV, and so the Huang–Rhys factor is 21. That makes the band 0.88 eV wide at half its height in the cold, and 0.92 eV at 300 K. The two states' parabolas cross 1.2 eV up, which is the classical barrier to capture without light. Any error in HSE06's gap passes into these energies. This capture is at the level (+1/0), 1.85 eV above the valence-band top and 4.61 eV below the conduction-band bottom. That isn't among the levels above, since the state at a charge of 0 misses being stable by 0.00 eV where it comes nearest. In that state, with one unpaired electron and 31% of the atoms' spin on one As, it has 6 O at 1.94 to 2.20 Å, where Zr had 8 O at 2.14 to 2.27 Å (of which 2 O are now 2.76 Å away), and lies 0.4 Å off the site.", "HSE06 often makes so wide a gap too narrow, by a few tenths of an eV or, in the widest, by over 2 eV, so levels may lie further from one edge or both than is given, and one just inside the true gap may be missed."], "on DD-RSH-CAM": ["Our DFT code then relaxed the perfect cell and five of the defect's structures in DD-RSH-CAM, on the same lattice. The perfect cell's atoms moved by up to 0.01 Å, which gained 0.12 eV, and the defect's structures were given the same moves beforehand. The valence-band top and the gap of 8.00 eV are DD-RSH-CAM's by our DFT code for the crystal's own cell, whose atoms were relaxed likewise, but on a k-mesh and with its symmetry kept. That narrowed the gap by 0.01 eV. DD-RSH-CAM's share of exact exchange falls from 100% at short range to 26% at long range, which is the inverse of the crystal's electronic permittivity, and is half way between at 0.3 Å. Where a band edge is made of d levels whose shell isn't full, DD-RSH-CAM's gap can be far too wide: by 1 to 3 eV in the monoxides from MnO to NiO (Liu et al., 2020, J. Phys.: Condens. Matter 32, 015502). In our tests it is 0.7 eV too wide in TiO₂, whose shell is empty, and in LiCoO₂, whose cobalt has no moment, it is 6.5 eV where HSE06 gives 4.2.", "At each structure's end our DFT code searched for a lower electronic state, with the net spin free. The atoms were held in that search, so it can miss a state that is lower only once they have moved. For the states that count it found none more than 0.03 eV lower.", "At a charge of −1 the defect was also relaxed from the structure and spin that it has in HSE06, which gave no clearly lower state that it holds tightly.", "With r²SCAN, VASP also relaxed the states that are stable or nearly so in a larger supercell, of 252 atoms whose images lie 14.5 Å apart, and corrected them likewise. That changed their energies by −0.13 eV at +1, −0.02 eV at 0 and +0.04 eV at −1. DD-RSH-CAM wasn't run in that cell, and its energies at those charges are given the same changes. Any other charge takes the change of the nearest one that was repeated without a trapped carrier. Where its own hole is spread and not trapped, that state takes the change of the one without it.", "As the Fermi level rises through the gap, the defect's charge goes from +1 to −1. (+1/−1) lies 2.81 eV above the valence-band top and 5.18 eV below the conduction-band bottom. It takes more than one electron at once, but there the charge 0 lies 0.04 eV higher, so near that a negative U isn't shown.", "Counting from the valence-band top, the study from r²SCAN's energies, in HSE06's gap of 6.4 eV, has (+1/0) unsettled at 1.78 eV; (0/−1) at 2.02 eV. That puts (0/−1) 4.43 eV below HSE06's conduction-band bottom. That study's energy at a charge of 0 isn't plain r²SCAN's, whose self-interaction tends to spread a carrier. The trapped hole's energy is taken from its orbital, as calculated in the same structure without that carrier.", "At a charge of +1, it has 6 O at 1.83 to 1.97 Å, where Zr had 8 O at 2.15 to 2.26 Å (of which 2 O are now 2.87 to 2.91 Å away), and lies 0.5 Å off the site. At a charge of −1, it has 5 O at 1.91 to 2.29 Å, where Zr had 8 O at 2.15 to 2.26 Å (of which 3 O are now 2.55 to 2.69 Å away), and lies 0.3 Å off the site.", "The defect's own relaxation in DD-RSH-CAM gained 0.12 eV at +1, 0.07 eV at 0 and 0.22 eV at −1. With self-interaction taken out, the study in r²SCAN traps a hole 2.02 eV from the valence-band top, at a charge of 0. Methods can differ by half an eV or more on such a carrier, even on one structure.", "The following capture's numbers are only for information, and aren't settled, since one of its two states isn't counted as stable. At a charge of +1 the defect can capture an electron from the conduction-band bottom, which frees 5.14 eV. The atoms then move, by 3.2 amu^½ Å in mass-weighted distance, and give 2.12 eV to phonons, so the emission peaks at 3.03 eV. Of that relaxation, 0.35 eV is the correction for the cell's size, mostly for the ions' polarisation beyond it. The motion and its forces are only those within the cell. By the forces that set off that motion, the phonons' mean energy is 81 meV, and so the Huang–Rhys factor is 26. That makes the band 0.97 eV wide at half its height in the cold, and 1.02 eV at 300 K. The two states' parabolas cross 1.1 eV up, which is the classical barrier to capture without light. Any error in DD-RSH-CAM's gap passes into these energies. This capture is at the level (+1/0), 2.85 eV above the valence-band top and 5.14 eV below the conduction-band bottom. That isn't among the levels above, since the state at a charge of 0 misses being stable by 0.04 eV where it comes nearest. In that state, with one unpaired electron and 35% of the atoms' spin on one As, it has 6 O at 1.87 to 2.25 Å, where Zr had 8 O at 2.15 to 2.26 Å (of which 2 O are now 2.85 Å away), and lies 0.4 Å off the site."]}, "run_times": ["HSE06 single point, with a search for lower states, in our DFT code, 2 runs (96 atoms): 385 to 783 s each on 8 vCPUs (AMD EPYC, Intel Xeon).", "HSE06 relaxation, with a search for lower states, in our DFT code, 6 runs (96 atoms): 219 to 1,699 s each on 8 vCPUs (AMD EPYC, Intel Xeon).", "HSE06 band edges of the host in our DFT code (12 atoms): 14 s on 16 vCPUs (AMD EPYC).", "HSE06 relaxation of the host's own cell in our DFT code (12 atoms): 37 s on 8 vCPUs (Intel Xeon).", "HSE06 band edges of the host in our DFT code (12 atoms): 145 s on 8 vCPUs (Intel Xeon).", "DD-RSH-CAM single point, with a search for lower states, in our DFT code, 2 runs (96 atoms): 680 to 1,564 s each on 8 vCPUs (AMD EPYC, Intel Xeon).", "DD-RSH-CAM relaxation, with a search for lower states, in our DFT code, 6 runs (96 atoms): 500 to 5,743 s each on 8 vCPUs (AMD EPYC, Intel Xeon).", "DD-RSH-CAM band edges of the host in our DFT code (12 atoms): 18 s on 16 vCPUs (AMD EPYC).", "DD-RSH-CAM relaxation of the host's own cell in our DFT code (12 atoms): 68 s on 8 vCPUs (AMD EPYC).", "DD-RSH-CAM band edges of the host in our DFT code (12 atoms): 216 s on 8 vCPUs (Intel Xeon).", "HSE06 single point of a reference in our DFT code, 2 runs (2 atoms): 41 to 57 s each on 8 vCPUs (AMD EPYC).", "r²SCAN single point, with a search for lower states, in our DFT code, 4 runs (96 atoms): 43 to 152 s each on 8 vCPUs (AMD EPYC, Intel Xeon).", "r²SCAN single point of a reference in our DFT code, 2 runs (2 atoms): 6 to 8 s each on 8 vCPUs (AMD EPYC)."]}